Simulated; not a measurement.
{"formula": "Ba4Ta2O9", "space_group": "P6_3/m", "property": "Seebeck coefficient against doping and temperature", "of": {"carriers": "electrons"}, "method": {"name": "Boltzmann equation at a constant relaxation time, on r²SCAN's bands with spin–orbit coupling", "program": "The DFT code and BoltzTraP2 26.3.1", "known_error": "In our only tests with gaps over 1 eV in r²SCAN, on three oxides and TiCoSb, whose gaps reach 2.2 eV, it fell short of all 14 measured coefficients, typically by a third. Our checks add no k-points between the lines that a note describes, so a value can occasionally be off by several times what they show, above all where many bands cross near an edge, as in a supercell."}, "notes": ["Each mass is that of one parabolic band with as many electrons and the same conductivity or Seebeck coefficient.", "The values without an axis are for grains of all orientations side by side.", "While one sign of carrier conducts, the coefficient depends on how the relaxation time changes with energy, and not on its length. The second set of values has scattering in proportion to the density of states, which in doped crystals missed measurements by more, nearly always falling short, and sometimes had the wrong sign.", "The highest power factor is sought among the dopings of 10¹⁷ to 10²¹ per cm³ that give the coefficient the carriers' own sign, and leave the Fermi level within 0.5 eV of the gap.", "Doping only moves the Fermi level in the static crystal's bands, which is crude at 10²¹ per cm³. Phonon drag and polarons are left out, and whether the crystal can be so doped or so heated isn't calculated.", "The remaining notes are on the crystal's structure and ground state.", "In a wide-gap oxide of Ti, V, Nb, Ta, Mo or W, the gap in r²SCAN is typically 0 to 15% below the measured edge of absorption, by our tests."], "values": {"net_doping_per_cm3": [1e+18, 1e+19, 1e+20, 1e+21], "seebeck_coefficient_microvolt_per_K": {"300 K": [-609, -411, -221, -64], "600 K": [-694, -496, -299, -117], "900 K": [-740, -542, -344, -153]}, "seebeck_coefficient_with_scattering_by_density_of_states_microvolt_per_K": {"300 K": [-553, -355, -168, -13], "600 K": [-636, -438, -242, -61], "900 K": [-687, -488, -291, -102]}, "seebeck_coefficient_by_axis_microvolt_per_K": {"a": {"300 K": [-609, -411, -220, -60], "600 K": [-690, -492, -295, -111], "900 K": [-737, -538, -341, -151]}, "c": {"300 K": [-609, -411, -221, -72], "600 K": [-701, -503, -307, -128], "900 K": [-746, -548, -350, null]}}, "conductivity_over_relaxation_time_1e18_per_ohm_m_s": {"300 K": [0.027, 0.27, 2.7, 22], "600 K": [0.021, 0.21, 2.1, 16], "900 K": [0.016, 0.16, 1.5, 13]}, "conductivity_over_relaxation_time_by_axis_1e18_per_ohm_m_s": {"a": {"300 K": [0.027, 0.27, 2.7, 22], "600 K": [0.021, 0.21, 2.1, 16], "900 K": [0.015, 0.15, 1.5, 12]}, "c": {"300 K": [0.026, 0.26, 2.6, 21], "600 K": [0.021, 0.21, 2.1, 17], "900 K": [0.016, 0.16, 1.6, null]}}, "fermi_level_above_the_conduction_band_bottom_eV": {"300 K": [-0.12, -0.06, 0.01, 0.13], "600 K": [-0.3, -0.18, -0.06, 0.1], "900 K": [-0.51, -0.33, -0.15, 0.06]}, "conductivity_mass_in_electron_masses": {"300 K": [1.0, 1.0, 1.1, 1.3], "600 K": [1.3, 1.3, 1.4, 1.7], "900 K": [1.8, 1.8, 1.8, 2.2]}, "seebeck_mass_in_electron_masses": {"300 K": [2.4, 2.4, 2.5, 2.2], "600 K": [2.4, 2.4, 2.3, 2.2], "900 K": [2.2, 2.2, 2.2, 2.1]}, "highest_power_factor_over_relaxation_time_1e10_W_per_m_K2_s": {"300 K": 15, "600 K": 26, "900 K": 31}, "doping_at_that_power_factor_per_cm3": {"300 K": 3e+20, "600 K": 4e+20, "900 K": 7e+20}, "seebeck_coefficient_at_that_power_factor_microvolt_per_K": {"300 K": -147, "600 K": -177, "900 K": -187}, "gap_of_these_bands_eV": 4.58}, "structure": {"cell": {"a": 6.095, "c": 16.528}, "sites": [["Ba", "2a", 0, 0, 0.25], ["Ba", "2b", 0, 0, 0], ["Ba", "4f", "1/3", "2/3", 0.1336], ["Ta", "4f", "1/3", "2/3", 0.6596], ["O", "6h", 0.4738, 0.046, 0.25], ["O", "12i", 0.1089, 0.3562, 0.6084]], "relaxed_in": "r²SCAN", "starting_structure": "a calculated one from the Materials Project"}, "ground_state": {"method": "r²SCAN", "program": "dft", "energy_above_hull_meV_per_atom": 0, "magnetic_order": "none"}, "notes_on_the_results": {"notes": ["The bands have a gap of 4.58 eV, against a gap of 4.59 eV without spin–orbit coupling.", "The sums count the calculated bands' states within 1.2 eV of the band edges, with BoltzTraP2's limit on the Fermi function's argument (fd._FD_XMAX) set to 60. For the second set, our script finds the mean squared velocity at each energy in bins of 0.005 meV, on up to eight randomly shifted k-meshes.", "BoltzTraP2 interpolated the bands from 140 k-points that symmetry leaves distinct, and misses further points near the edges by about 3 meV. The crystal's lattice planes lie up to 16.5 Å apart, so each k-point near a band edge was put on a line of 12 across the zone, at right angles to those planes. As a check, the sums were repeated with lines of half as many, and with a Fourier series that is smoother from one line to the next, each time with other random shifts. That changes the given tables of Seebeck coefficients and conductivities by 5% or less, with a coefficient's size taken as at least 86 μV/K and at most 500. Any that it changes by over 5%, or doesn't give, is null, as is an axis's coefficient wherever its conductivity is. So is any mass or power factor that rests on one, or itself changes by over 10%, or whose best doping isn't settled.", "The remaining notes are on the crystal's structure and ground state.", "The crystal's relaxation began in space group P2_1/c with 60 atoms in the primitive cell, and ended within 0.03 Å of the higher symmetry of space group P6_3/m."]}, "run_times": {"this_property": ["r²SCAN+SOC single point with band energies, 3 runs (30 atoms, 32 k-points): from 40 s (bands at 16 k-points) to 53 s (bands at 41 k-points) on 16 vCPUs (Intel Xeon), summing to 2.3 min.", "r²SCAN+SOC single point with band energies (30 atoms, 32 k-points, bands at 95 k-points): 3.0 min on 16 vCPUs (Intel Xeon).", "BoltzTraP2, band interpolation and Boltzmann transport, 3 runs (30 atoms, 34 bands): from 33 s to 44 s (both of those: 140 irreducible k-points) on 4 vCPUs (AMD EPYC), summing to 1.9 min.", "Together these used 92 vCPU-minutes."]}}